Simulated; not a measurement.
{"formula": "TlIn2F7", "space_group": "Cmmm", "property": "refractive index and optical absorption", "method": {"name": "r²SCAN by independent particles, moved to HSE06's gap, without excitons, local fields, phonons or spin–orbit coupling", "program": "dft", "known_error": "In our tests on 54 crystals with direct gaps over 1.2 eV, it missed the refractive index measured below the gap by 3% on average, while Abbe numbers were about a quarter too high, and absorption near the edge was often only half the measured."}, "notes": ["If p, d or f levels of Tl form a band edge, spin–orbit coupling mixes them, which can shrink the spread between polarisations.", "The onsets rest on HSE06's gap, which is too narrow in such halides, and leave out excitons, which lower a real edge and so take back part of that error. In our tests on five, that gap lay from 1.5 eV under the measured edge of absorption to 0.3 above it.", "In our tests on five halides of Tl or Pb, HSE06's gap with the coupling was 0.4 to 1.0 eV narrower than the measured one.", "Coordinates of k are in the reciprocal axes of the conventional cell.", "The remaining notes are on the crystal's structure and ground state.", "Without spin–orbit coupling, the gap in r²SCAN of a halide of Tl or Pb is typically about 10% too narrow."], "caution": "Some of these results are doubtful; see the notes after them.", "values": {"refractive_index_at_long_wavelengths": 1.62, "electronic_permittivity": 2.62, "refractive_index_at_589_nm": 1.64, "refractive_index_at_589_nm_by_polarisation": {"along a": 1.64, "along b": 1.65, "along c": 1.63}, "birefringence_at_long_wavelengths": 0.009, "birefringence_at_589_nm": 0.012, "abbe_number": 43, "onset_of_direct_absorption_at_1_per_μm_eV": 5.48, "onset_above_band_gap_eV": 0.35, "onset_of_direct_absorption_at_10_per_μm_eV": 5.77, "direct_absorption_at_589_nm_per_μm": 0, "efficiency_of_an_ideal_solar_cell_0.5_μm_thick_by_direct_absorption_percent": 0.0}, "structure": {"cell": {"a": 6.678, "b": 10.991, "c": 4.168}, "sites": [["Tl", "2a", 0, 0, 0], ["In", "4j", 0, 0.308, 0.5], ["F", "2c", 0.5, 0, 0.5], ["F", "4i", 0, 0.2983, 0], ["F", "8q", 0.1889, 0.1453, 0.5]], "relaxed_in": "r²SCAN", "starting_structure": "a calculated one from the Alexandria database"}, "ground_state": {"method": "r²SCAN", "program": "dft", "energy_above_hull_meV_per_atom": 0, "magnetic_order": "none"}, "notes_on_the_results": {"notes": ["Every transition is moved up by 0.82 eV, which makes the least direct gap 5.48 eV, as in HSE06. The band gap in HSE06 is 5.12 eV, and without phonons nothing is absorbed between the two.", "The transition across r²SCAN's least direct gap, at the zone-boundary point k = (0, 1, 0), is allowed: its Kane energy 2|p|²/m is 2.06 eV, as a mean over polarisations (0.00 along a, 6.2 along b and 0.00 along c).", "Some polarisation reaches 1 per μm at 5.48 eV, and at 5.79 eV all of them do, a spread of 0.31 eV. By axis, it is first reached at 5.68 eV along a, 5.48 eV along b and 5.79 eV along c.", "Up to 12 eV, the mean ε₂, smoothed by 0.1 eV, has peaks of 1.3 at 6.1 eV, 3.2 at 7.9 eV and 3.0 at 8.7 eV.", "Spin–orbit coupling, which is left out, narrows the least direct gap by 0.07 eV, and may move the onsets by as much."]}, "run_times": {"this_property": ["HSE06 single point with band energies (10 atoms, 45 k-points, bands at 6 k-points): 12 s on 16 vCPUs (AMD EPYC).", "r²SCAN single point with independent-particle optics (10 atoms, 120 k-points, 60-point k-mesh for the optics, 77 bands, k·p interpolation between the k-points): 31 s on 4 vCPUs (Intel Xeon).", "r²SCAN single point with independent-particle optics (10 atoms, 120 k-points, 1 k-point for the optics, 21 empty bands): 10 s on 4 vCPUs (Intel Xeon).", "Together these used 5.9 vCPU-minutes."]}}